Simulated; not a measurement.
{"formula": "CaSeO4", "space_group": "I4_1/a", "property": "orbital make-up of the electronic states", "method": {"name": "r²SCAN, with Löwdin's projections of the states", "program": "our DFT code", "known_error": "In our tests on 61 crystals, our DFT code and VASP agreed within 0.05 eV on a centre and 1 point on a share nine times in ten, but another choice of orbitals often changes a share by 10 to 60% of itself, and typically moves a centre by 0.1 eV, or by 0.3 for an early metal's d and 0.7 for a metal's p."}, "notes": ["Our DFT code projects the states on free atoms' orbitals, made orthogonal by Löwdin's method, and our own script averages over energy, so counts and shares are approximate.", "A shell's centre is the mean energy of the middle 80% of its filled states, over all its element's atoms, and its marks are the means around their 10% and 90% points. Its count includes its share of the bonds, so a formally empty shell has one too.", "What a shell has below the lowest energy that is counted, as in the 2s bands of N, O and F, is left out, so its count can be short.", "Energies are from the valence-band top, and states are counted down to −12 eV. A shell may have gaps between its marks, so its centre is a mean and needn't be a level. Weight in a distant band can pull a mark far out, and the centre too.", "The shares of the highest filled and the lowest empty state are means over any states that are degenerate with them. Those within 0.3 eV can differ, since a flatter band nearby can outweigh that state.", "The empty d shell of Ca is projected on for the shares, and not for the counts.", "The d shell of Ca is wide enough to take in part of the neighbours' states, so its weight in the filled states can be too high.", "These states are calculated without spin–orbit coupling, which would split Se 4p.", "The remaining notes are on the crystal's structure and ground state.", "The gap in r²SCAN is typically 20 to 30% too narrow, by our tests."], "caution": "Some of these results are doubtful; see the notes after them.", "values": {"filled_shells": {"Se 4p": {"electrons_per_atom": 1.4, "centre_eV": -5.38, "lower_mark_eV": -5.8, "upper_mark_eV": -4.0}, "O 2p": {"electrons_per_atom": 5.0, "centre_eV": -2.16, "lower_mark_eV": -5.8, "upper_mark_eV": -0.3}}, "shares_within_0.3_eV_of_the_valence_band_top_percent": {"O 2p": 98, "Ca 3d": 1, "the rest": 1}, "shares_within_0.3_eV_of_the_conduction_band_bottom_percent": {"O 2p": 34, "Ca 3d": 1, "the rest": 64}, "shares_of_the_highest_filled_state_percent": {"O 2p": 98, "Ca 3d": 1, "the rest": 1}, "shares_of_the_lowest_empty_state_percent": {"O 2p": 31, "Ca 3d": 1, "the rest": 68}}, "structure": {"origin_choice": 2, "cell": {"a": 5.055, "c": 11.631}, "sites": [["Ca", "4a", 0, 0.25, 0.125], ["Se", "4b", 0, 0.25, 0.625], ["O", "16f", 0.1319, 0.009, 0.7014]], "relaxed_in": "r²SCAN", "starting_structure": "a calculated one from the Materials Project"}, "ground_state": {"method": "r²SCAN", "program": "our DFT code", "energy_above_hull_meV_per_atom": 0, "magnetic_order": "none"}, "notes_on_the_results": {"notes": ["The rest of the states lies in shells that aren't named, such as most elements' outer s, or in no orbital, as between the atoms. At the conduction-band bottom it is so large that the named shells are a poor description. Most metals' empty p shells aren't projected on, so their neighbours' counts and shares take in part of that weight."]}, "run_times": {"this_property": ["Our DFT code, r²SCAN single point with density of states, 2 runs (12 atoms, 6×6×6 k-mesh, 12×12×12 k-mesh for the density of states): 10 to 12 s each on 16 vCPUs (AMD EPYC).", "Of these, the runs added for the analysis of the shells (methods run: r²SCAN) used 3.2 vCPU-minutes.", "Of these, the runs added for the analysis of the band edges (methods run: r²SCAN) used 2.7 vCPU-minutes.", "A calculation may also rest on runs that weren't added for it."]}}